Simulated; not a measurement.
{"material": "amorphous SiO₂/largely crystalline HfO₂ with an oxide layer of 75% Sr and 25% Sc", "family": "dipole layers between amorphous silica and largely crystalline hafnia", "design": {"dopant": "Sc", "codopant": "Sr", "share": 75}, "added_cations_1e14_per_cm2": {"Sc": 1.81, "Sr": 5.44}, "method": "Learned potentials made this structure. NEP89 quenched the two films, and PET-MAD relaxed them, and then, with every mass set to 25 u, melted the middle of the stack at 5000 K, held it at 3200 K for 4.5 ps, cooled it to 1400 K in 9 ps and then to 100 K, and relaxed it. r²SCAN at 500 eV (PAW, Γ point, dipole correction) then relaxed it for up to 12 steps, towards 0.12 eV/Å. Atoms tagged 0 stayed where the potentials put them, and those tagged 2 moved as one body. The undoped stacks' and crystalline oxides' values were calculated beforehand in the DFT code, with the same PAW files. A threshold shift is the vacuum step of a blank, which is the same stack with a layer of HfO₂, less this stack's.", "check_against_measurements": "This method missed its check: for six elements, differences between mean shifts were 0.32 V off, where 0.25 was allowed and predicting no change gives 0.44. That supports a large change's direction, and not its size. The other quantities are unchecked. Measured with Sc alone, in other stacks: −0.05 V for a whole film of its oxide, with fixed charge taken out (Adachi et al., ECS Transactions 11(4), 157, 2007). Measured with Sr alone, in other stacks: the most negative of five caps of unknown dose (Kirsch et al., Applied Physics Letters, 2008), whose shifts were 0.25 to 0.6 V in size (Sivasubramani et al., VLSI Symposium 2007).", "limits": "There is no silicon channel, gate metal or fixed charge, and the layer was put at the interface by hand. The potentials have no explicit long-range electrostatics. PET-MAD's energies favour large dipoles more than r²SCAN's do, so it probably exaggerates differences between layers. The slab's free faces can set its gap. The melt's height is fixed by an assumed volume for each oxide, which the added thickness mostly repeats.", "note": "This is one small glass. Its step scatters from glass to glass by 0.6 to 1.2 V, depending on the layer, so only the mean of many is a prediction. A state's shares are as the DFT code divides it among the atoms, and another division would give other shares.", "zero_of_the_shifts": "The blank only adds HfO₂ to HfO₂, which should shift nothing, yet its vacuum step lies 0.26 ± 0.05 V from that of the stack with no layer, for an unknown cause. So the zero of these shifts is unsure by about that much, and those from the blank were mostly more negative than the measured ones.", "threshold_shift_of_all_cells_V": {"mean": -0.955, "standard_error": 0.077, "cells": 127, "mean_from_the_stack_with_no_layer": -0.691}, "r2SCAN": {"vacuum_step_hafnia_less_silica_eV": 0.799, "slab_gap_eV": 2.83, "highest_filled_state_shares": {"O": 0.95, "Si": 0.0, "Hf": 0.04, "Sc": 0.0, "Sr": 0.01}, "lowest_empty_state_shares": {"O": 0.33, "Si": 0.05, "Hf": 0.0, "Sc": 0.57, "Sr": 0.05}, "threshold_shift_V": -2.628, "largest_force_left_eV_per_angstrom": 0.118, "dopants": {"Sc": {"effective_coordination_number": 4.96, "oxygen_bond_angstrom": 2.058, "share_of_its_oxygens_on_Si": 0.5, "share_of_its_oxygens_on_Hf": 0.5}, "Sr": {"effective_coordination_number": 4.6, "oxygen_bond_angstrom": 2.49, "share_of_its_oxygens_on_Si": 0.35, "share_of_its_oxygens_on_Hf": 0.65}}, "Si_O_Si_bridges": 42, "oxygens_on_one_Si": 11, "O_O_bonds": 0}, "structure_from_the_learned_potentials": {"cell_angstrom": [10.5, 10.5, 29.0], "elements": "O O Si O O Si O O O O Si Si O Si O O Si Si Si O Si O O O Si Si O O O O Si Si O O O O Si O O O O O Si O Si Si O Si O O O O Si O O O O O O O O Si O Si Si Si O O Si O O O O O Hf O O O O O O Hf Hf Hf Hf O Hf Hf O O O O O O O Hf O Hf O O O O O O Hf O Hf Hf O O Hf O Hf O O O O O Hf Hf Hf O O Hf O O O Hf O O O Hf Hf O O Hf O O O O Hf Hf O O Sc O O Sr Sr O O Sr O O O Sr Sr Sr Sc O O", "tags": "10011100110111100111001010010100011010000001010000110001011001111111010121122121211112211111222221211221122211222122111111112222111221221211222211111111111111111", "positions_angstrom": [[0.037, 6.536, 12.452], [4.109, 6.675, 7.469], [1.584, 4.051, 7.992], [1.023, 0.686, 11.988], [8.098, 6.485, 13.477], [1.465, 7.306, 12.263], [2.352, 7.379, 5.716], [8.678, 5.124, 7.609], [2.887, 2.04, 10.245], [8.772, 3.54, 9.656], [1.629, 8.667, 6.436], [9.363, 5.578, 13.083], [3.388, 10.395, 12.547], [1.359, 8.753, 9.651], [1.971, 2.231, 18.485], [1.655, 8.47, 8.063], [7.398, 9.168, 8.525], [4.934, 10.195, 12.038], [1.552, 0.914, 10.443], [4.621, 9.994, 15.836], [3.836, 0.393, 6.294], [2.869, 3.189, 7.524], [4.43, 4.6, 13.896], [0.127, 3.354, 7.828], [2.939, 4.855, 13.49], [7.943, 5.652, 6.245], [7.91, 9.407, 5.425], [1.409, 8.732, 13.093], [6.96, 10.434, 7.605], [2.311, 10.095, 9.911], [5.672, 6.67, 7.889], [6.789, 10.482, 5.984], [5.194, 10.15, 5.744], [10.393, 9.152, 10.143], [2.581, 6.389, 13.0], [5.534, 3.272, 6.65], [1.901, 10.32, 13.113], [0.074, 8.82, 5.948], [6.182, 8.06, 8.585], [6.534, 6.389, 6.558], [7.602, 4.289, 5.373], [2.514, 9.981, 6.042], [3.943, 3.288, 6.295], [5.255, 2.658, 9.172], [9.007, 8.393, 6.151], [0.481, 4.557, 15.514], [3.984, 0.674, 7.9], [2.973, 6.073, 6.463], [8.116, 2.613, 7.276], [3.692, 1.853, 5.54], [8.356, 1.811, 11.521], [1.709, 4.289, 9.613], [9.042, 3.619, 8.124], [3.614, 4.779, 5.641], [7.008, 1.477, 5.34], [4.144, 4.501, 10.535], [8.846, 6.849, 5.598], [6.635, 7.445, 17.542], [8.948, 4.45, 12.011], [8.65, 8.45, 7.75], [5.913, 5.393, 8.857], [4.349, 1.316, 9.361], [0.247, 1.365, 9.681], [8.187, 3.337, 11.133], [2.738, 3.75, 10.709], [5.546, 4.117, 9.84], [1.843, 7.559, 10.688], [6.655, 3.985, 11.004], [7.038, 2.917, 6.11], [7.753, 9.586, 10.017], [1.665, 5.462, 7.214], [4.96, 0.398, 10.496], [0.402, 6.006, 23.654], [9.23, 7.65, 18.054], [2.787, 4.215, 19.406], [8.042, 7.747, 21.645], [5.322, 0.752, 21.84], [9.234, 4.386, 18.003], [8.087, 2.495, 23.599], [3.88, 9.447, 20.087], [0.397, 2.506, 23.659], [5.789, 9.437, 17.401], [2.858, 7.768, 19.43], [0.159, 5.993, 18.471], [5.304, 5.984, 18.247], [0.395, 9.508, 23.66], [6.794, 4.246, 23.226], [7.837, 7.74, 19.492], [9.212, 9.526, 19.976], [4.053, 2.555, 19.979], [4.428, 0.721, 18.106], [6.565, 4.392, 17.7], [8.042, 4.244, 21.641], [8.086, 9.492, 23.605], [5.321, 4.251, 21.836], [1.544, 7.757, 23.231], [0.072, 0.754, 21.843], [3.03, 0.726, 19.447], [2.792, 7.763, 21.644], [1.962, 9.837, 18.332], [5.247, 2.329, 15.957], [8.042, 0.743, 21.647], [5.321, 7.754, 21.838], [9.238, 2.503, 19.992], [5.483, 2.502, 18.062], [0.07, 7.756, 21.844], [4.206, 2.502, 22.126], [6.793, 7.747, 23.23], [4.175, 7.842, 17.82], [6.786, 2.539, 19.614], [1.542, 0.756, 23.234], [8.091, 5.991, 23.6], [9.458, 2.501, 22.128], [6.875, 0.944, 17.633], [5.645, 2.5, 23.654], [2.838, 9.508, 23.604], [4.102, 4.181, 17.841], [6.673, 6.022, 19.715], [7.898, 4.299, 19.467], [10.484, 9.371, 18.266], [6.223, 0.742, 15.026], [9.643, 0.798, 18.053], [0.403, 3.106, 16.248], [7.981, 0.786, 19.384], [2.793, 4.254, 21.64], [2.843, 6.006, 23.595], [2.84, 2.509, 23.602], [9.46, 6.0, 22.128], [2.227, 6.003, 18.375], [9.212, 6.011, 20.046], [4.054, 6.012, 19.976], [9.456, 9.503, 22.131], [6.791, 0.746, 23.231], [6.781, 9.478, 19.288], [5.649, 6.0, 23.65], [4.21, 6.003, 22.122], [7.719, 1.975, 14.778], [0.072, 4.251, 21.842], [0.821, 4.292, 19.412], [0.869, 7.797, 19.319], [1.547, 4.254, 23.229], [4.205, 9.504, 22.129], [5.644, 9.499, 23.657], [2.792, 0.76, 21.647], [10.485, 2.766, 18.371], [1.946, 4.466, 14.75], [7.22, 9.628, 15.83], [6.595, 4.072, 14.949], [8.62, 7.662, 15.765], [0.021, 9.186, 16.302], [5.35, 8.678, 11.93], [2.837, 2.223, 15.973], [5.79, 0.563, 13.09], [9.82, 4.707, 14.373], [1.682, 0.42, 14.57], [2.504, 8.814, 15.961], [7.021, 7.372, 11.385], [9.693, 0.92, 15.504], [9.292, 0.302, 10.582], [0.334, 5.908, 16.384], [2.327, 3.868, 12.242]]}, "structure_after_r2SCAN": {"cell_angstrom": [10.5, 10.5, 29.0], "elements": "O O Si O O Si O O O O Si Si O Si O O Si Si Si O Si O O O Si Si O O O O Si Si O O O O Si O O O O O Si O Si Si O Si O O O O Si O O O O O O O O Si O Si Si Si O O Si O O O O O Hf O O O O O O Hf Hf Hf Hf O Hf Hf O O O O O O O Hf O Hf O O O O O O Hf O Hf Hf O O Hf O Hf O O O O O Hf Hf Hf O O Hf O O O Hf O O O Hf Hf O O Hf O O O O Hf Hf O O Sc O O Sr Sr O O Sr O O O Sr Sr Sr Sc O O", "tags": "10011100110111100111001010010100011010000001010000110001011001111111010121122121211112211111222221211221122211222122111111112222111221221211222211111111111111111", "positions_angstrom": [[-0.025, 6.756, 12.328], [4.109, 6.675, 7.469], [1.584, 4.051, 7.992], [0.997, 0.774, 11.888], [8.131, 6.437, 13.52], [1.46, 7.416, 12.197], [2.352, 7.379, 5.716], [8.678, 5.124, 7.609], [2.897, 2.07, 10.197], [8.708, 3.461, 9.626], [1.629, 8.667, 6.436], [9.438, 5.661, 12.977], [3.392, 10.622, 12.457], [1.368, 8.804, 9.631], [1.959, 2.489, 18.355], [1.655, 8.47, 8.063], [7.398, 9.168, 8.525], [4.934, 10.282, 12.017], [1.537, 0.962, 10.353], [4.551, 10.254, 15.661], [3.836, 0.393, 6.294], [2.869, 3.189, 7.524], [4.61, 4.92, 13.581], [0.127, 3.354, 7.828], [3.054, 4.981, 13.408], [7.943, 5.652, 6.245], [7.91, 9.407, 5.425], [1.477, 8.856, 12.987], [6.96, 10.434, 7.605], [2.317, 10.149, 9.845], [5.672, 6.67, 7.889], [6.789, 10.482, 5.984], [5.194, 10.15, 5.744], [10.414, 9.224, 10.126], [2.523, 6.466, 12.938], [5.534, 3.272, 6.65], [1.91, 10.455, 13.017], [0.074, 8.82, 5.948], [6.182, 8.06, 8.585], [6.534, 6.389, 6.558], [7.602, 4.289, 5.373], [2.514, 9.981, 6.042], [3.943, 3.288, 6.295], [5.276, 2.654, 9.146], [9.007, 8.393, 6.151], [0.651, 4.67, 15.334], [3.984, 0.674, 7.9], [2.973, 6.073, 6.463], [8.116, 2.613, 7.276], [3.692, 1.853, 5.54], [8.481, 1.885, 11.599], [1.695, 4.292, 9.609], [9.042, 3.619, 8.124], [3.614, 4.779, 5.641], [7.008, 1.477, 5.34], [4.142, 4.517, 10.455], [8.846, 6.849, 5.598], [6.616, 7.667, 17.346], [8.94, 4.637, 11.824], [8.65, 8.45, 7.75], [5.913, 5.393, 8.857], [4.358, 1.325, 9.349], [0.235, 1.39, 9.576], [8.205, 3.379, 11.145], [2.748, 3.772, 10.695], [5.56, 4.106, 9.829], [1.88, 7.612, 10.627], [6.642, 3.952, 11.009], [7.038, 2.917, 6.11], [7.755, 9.612, 10.007], [1.665, 5.462, 7.214], [4.987, 0.378, 10.432], [0.382, 6.228, 23.431], [9.221, 7.858, 17.839], [2.757, 4.428, 19.206], [8.023, 7.97, 21.422], [5.302, 0.974, 21.617], [9.228, 4.598, 17.765], [8.067, 2.718, 23.377], [3.848, 9.663, 19.847], [0.377, 2.728, 23.436], [5.728, 9.645, 17.227], [2.854, 7.956, 19.246], [0.152, 6.216, 18.224], [5.304, 6.201, 18.064], [0.375, 9.731, 23.437], [6.775, 4.469, 23.004], [7.83, 7.96, 19.286], [9.196, 9.745, 19.742], [4.06, 2.774, 19.759], [4.385, 0.965, 17.904], [6.572, 4.619, 17.515], [8.023, 4.467, 21.419], [8.067, 9.714, 23.383], [5.302, 4.474, 21.614], [1.524, 7.98, 23.008], [0.052, 0.976, 21.62], [3.002, 0.948, 19.265], [2.772, 7.985, 21.421], [1.902, 10.184, 18.052], [5.207, 2.58, 15.77], [8.022, 0.966, 21.424], [5.302, 7.977, 21.616], [9.229, 2.728, 19.766], [5.451, 2.741, 17.904], [0.05, 7.979, 21.621], [4.187, 2.725, 21.903], [6.773, 7.97, 23.007], [4.152, 8.071, 17.614], [6.788, 2.759, 19.403], [1.522, 0.979, 23.011], [8.072, 6.214, 23.377], [9.438, 2.723, 21.906], [6.82, 1.169, 17.403], [5.626, 2.722, 23.431], [2.818, 9.73, 23.382], [4.111, 4.421, 17.67], [6.66, 6.244, 19.527], [7.907, 4.522, 19.255], [10.458, 9.611, 18.035], [6.223, 0.987, 14.917], [9.603, 1.024, 17.817], [0.478, 3.24, 16.073], [7.957, 1.009, 19.157], [2.773, 4.477, 21.418], [2.823, 6.229, 23.372], [2.82, 2.732, 23.38], [9.44, 6.223, 21.905], [2.214, 6.221, 18.147], [9.208, 6.236, 19.808], [4.033, 6.238, 19.76], [9.436, 9.726, 21.909], [6.771, 0.969, 23.008], [6.764, 9.706, 19.072], [5.629, 6.223, 23.428], [4.19, 6.226, 21.9], [7.71, 2.223, 14.612], [0.052, 4.474, 21.62], [0.793, 4.542, 19.196], [0.886, 8.052, 19.05], [1.527, 4.476, 23.006], [4.185, 9.726, 21.907], [5.625, 9.722, 23.435], [2.773, 0.983, 21.425], [10.478, 2.987, 18.174], [2.208, 4.57, 14.75], [7.166, 9.829, 15.655], [6.62, 4.322, 14.899], [8.56, 7.885, 15.601], [-0.019, 9.374, 16.075], [5.24, 8.735, 12.0], [2.851, 2.128, 15.944], [5.856, 0.68, 12.964], [10.16, 4.692, 14.033], [1.652, 0.546, 14.456], [2.475, 8.921, 15.811], [6.811, 7.275, 11.524], [9.697, 1.152, 15.298], [9.293, 0.356, 10.549], [0.355, 6.043, 16.124], [2.399, 3.915, 12.235]]}, "run_times": ["melt and quench of 2 cells with the learned potential PET-MAD, 64 runs (161 atoms): 1,983 to 5,101 s each on 4 vCPUs (AMD EPYC, Intel Xeon).", "r²SCAN relaxation, 127 runs (161 atoms): 94 to 748 s each on 16 vCPUs (AMD EPYC, Intel Xeon).", "HSE06 single point, 4 runs (161 atoms): 388 to 964 s each on 16 vCPUs (AMD EPYC, Intel Xeon)."]}